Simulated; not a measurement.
{"formula": "NbMnP", "space_group": "P-62m", "property": "orbital make-up of the electronic states", "method": {"name": "r²SCAN, with Löwdin's projections of the states", "program": "our DFT code", "known_error": "In our tests on 61 crystals, our DFT code and VASP agreed within 0.05 eV on a centre and 1 point on a share nine times in ten, but another choice of orbitals often changes a share by 10 to 60% of itself, and typically moves a centre by 0.1 eV, or by 0.3 for an early metal's d and 0.7 for a metal's p."}, "notes": ["Our DFT code projects the states on free atoms' orbitals, made orthogonal by Löwdin's method, and our own script averages over energy, so counts and shares are approximate.", "A shell's centre is the mean energy of the middle 80% of its filled states, over all its element's atoms, and its marks are the means around their 10% and 90% points. Its count includes its share of the bonds, so a formally empty shell has one too.", "Energies are from the Fermi level, and states are counted down to −12 eV, or −17 for Nb 4d and P 3p. A shell may have gaps between its marks, so its centre is a mean and needn't be a level. Weight in a distant band can pull a mark far out, and the centre too.", "Densities of states are of both spins, and are converged to about 5%, except beside narrow peaks and in dips. Those at the Fermi level are averaged over about 0.1 eV, so beside a steep edge they take in its tail.", "The rest of the states lies in shells that aren't named, such as most elements' outer s, or in no orbital, as between the atoms. Most metals' empty p shells aren't projected on, so their neighbours' counts and shares take in part of that weight.", "The remaining notes are on the crystal's structure and ground state.", "r²SCAN can give a metal moments that are too large, or that the real one lacks, and can choose the wrong order."], "caution": "The crystal's structure or ground state is in some doubt; see the notes after the results.", "values": {"filled_shells": {"Nb 4d": {"electrons_per_atom": 4.5, "centre_eV": -3.26, "lower_mark_eV": -7.7, "upper_mark_eV": -0.8}, "Mn 3d": {"electrons_per_atom": 5.8, "centre_eV": -2.69, "lower_mark_eV": -5.2, "upper_mark_eV": -0.9}, "P 3p": {"electrons_per_atom": 3.7, "centre_eV": -5.51, "lower_mark_eV": -7.2, "upper_mark_eV": -3.0}}, "states_at_the_fermi_level_per_eV_per_atom": 0.44, "mean_states_per_eV_per_atom_in_ranges_from_the_fermi_level": {"−1.5 to 0 eV": 0.57, "−0.3 to 0 eV": 0.36, "0 to 0.3 eV": 0.52, "0 to 1.5 eV": 0.75}, "shares_at_the_fermi_level_percent": {"Nb 4d": 49, "Mn 3d": 39, "P 3p": 5, "the rest": 7}, "states_at_the_fermi_level_per_eV_per_atom_of_its_element": {"Nb 4d": 0.64, "Mn 3d": 0.51, "P 3p": 0.069}}, "structure": {"cell": {"a": 6.362, "c": 3.493}, "sites": [["Nb", "3f", 0.409, 0, 0], ["Mn", "3g", 0.75, 0, 0.5], ["P", "1a", 0, 0, 0], ["P", "2d", "1/3", "2/3", 0.5]], "relaxed_in": "r²SCAN", "starting_structure": "a calculated one from the Open Quantum Materials Database"}, "ground_state": {"method": "r²SCAN", "program": "our DFT code", "energy_above_hull_meV_per_atom": 24, "magnetic_order": "ferrimagnetic"}, "notes_on_the_results": {"notes": ["Within 1.5 eV of the Fermi level the density of states, per eV and atom and averaged over about 0.1 eV, is highest (0.98) at the upper end of that range. Within 1.5 eV of the Fermi level it is lowest (0.34) at −0.20 eV.", "The remaining notes are on the crystal's structure and ground state.", "The crystal lies 24 meV per atom above another structure of this formula, one from the Materials Project in space group Pnma.", "A non-collinear magnetic order, of which none was calculated, is likely to be lower.", "In its magnetic order, a distortion strains the crystal by up to 0.2% and shifts atoms by up to 0.03 Å, which is averaged out in the structure that is given."]}, "run_times": {"this_property": ["Our DFT code, r²SCAN single point with density of states (9 atoms, 490 k-points, 2,736-point k-mesh for the density of states, spin-polarised): 2.6 min on 16 vCPUs (Intel Xeon)."]}}